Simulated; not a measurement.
{"formula": "V3Cr2Ga", "space_group": "P4/mmm", "property": "orbital make-up of the electronic states", "method": {"name": "r²SCAN, with Löwdin's projections of the states", "program": "our DFT code", "known_error": "In our tests on 61 crystals, our DFT code and VASP agreed within 0.05 eV on a centre and 1 point on a share nine times in ten, but another choice of orbitals often changes a share by 10 to 60% of itself, and typically moves a centre by 0.1 eV, or by 0.3 for an early metal's d and 0.7 for a metal's p."}, "notes": ["Our DFT code projects the states on free atoms' orbitals, made orthogonal by Löwdin's method, and our own script averages over energy, so counts and shares are approximate.", "A shell's centre is the mean energy of the middle 80% of its filled states, over all its element's atoms, and its marks are the means around their 10% and 90% points. Its count includes its share of the bonds, so a formally empty shell has one too.", "Energies are from the Fermi level, and states are counted down to −17 eV. A shell may have gaps between its marks, so its centre is a mean and needn't be a level. Weight in a distant band can pull a mark far out, and the centre too.", "Densities of states are of both spins, and are converged to about 5%, except beside narrow peaks and in dips. Those at the Fermi level are averaged over about 0.1 eV, so beside a steep edge they take in its tail.", "The rest of the states lies in shells that aren't named, such as most elements' outer s, or in no orbital, as between the atoms. Most metals' empty p shells aren't projected on, so their neighbours' counts and shares take in part of that weight.", "The remaining notes are on the crystal's structure and ground state.", "r²SCAN puts the magnetic metals Cr, Fe and Co too low in energy beside many of their compounds, so one that has been made can seem unstable, most of all where that element is among its competing phases.", "r²SCAN can give a metal moments that are too large, or that the real one lacks, and can choose the wrong order."], "structure": {"cell": {"a": 3.037, "c": 8.658}, "sites": [["V", "1a", 0, 0, 0], ["V", "2g", 0, 0, 0.3213], ["Cr", "2h", 0.5, 0.5, 0.169], ["Ga", "1d", 0.5, 0.5, 0.5]], "relaxed_in": "r²SCAN", "starting_structure": "a calculated one from the Alexandria database"}, "values": {"filled_shells": {"V 3d": {"electrons_per_atom": 3.9, "centre_eV": -1.72, "lower_mark_eV": -3.5, "upper_mark_eV": -0.5}, "Cr 3d": {"electrons_per_atom": 5.2, "centre_eV": -1.75, "lower_mark_eV": -3.2, "upper_mark_eV": -0.7}, "Ga 4s": {"electrons_per_atom": 1.2, "centre_eV": -7.15, "lower_mark_eV": -9.5, "upper_mark_eV": -3.4}, "Ga 4p": {"electrons_per_atom": 2.6, "centre_eV": -3.21, "lower_mark_eV": -6.9, "upper_mark_eV": -0.8}}, "states_at_the_fermi_level_per_eV_per_atom": 0.68, "mean_states_per_eV_per_atom_in_ranges_from_the_fermi_level": {"−1.5 to 0 eV": 1.25, "−0.3 to 0 eV": 0.65, "0 to 0.3 eV": 0.51, "0 to 1.5 eV": 0.64}, "shares_at_the_fermi_level_percent": {"V 3d": 66, "Cr 3d": 19, "Ga 4p": 3, "Ga 4s": 1, "the rest": 11}, "states_at_the_fermi_level_per_eV_per_atom_of_its_element": {"V 3d": 0.9, "Cr 3d": 0.39, "Ga 4s": 0.022, "Ga 4p": 0.12}}, "ground_state": {"method": "r²SCAN", "program": "our DFT code", "energy_above_hull_meV_per_atom": 87, "magnetic_order": "antiferromagnetic"}, "notes_on_the_results": {"notes": ["Within 1.5 eV of the Fermi level the density of states, per eV and atom and averaged over about 0.1 eV, is highest (1.78) at −1.35 eV. It stays above half of that from −2.43 to −0.48 eV, which reaches beyond those 1.5 eV. Within 1.5 eV of the Fermi level it is lowest (0.47) at +0.20 eV."]}, "run_times": {"this_property": ["Our DFT code, r²SCAN single point with density of states (12 atoms, 432 k-points, 1,936-point k-mesh for the density of states, spin-polarised): 37 s on 16 vCPUs (AMD EPYC)."]}}